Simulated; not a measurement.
{"formula": "RbAgZrSeS2", "space_group": "P2_1/m", "property": "refractive index and optical absorption", "method": {"name": "r²SCAN+rVV10 by independent particles, moved to HSE06's gap, without excitons, local fields, phonons or spin–orbit coupling", "program": "dft", "known_error": "In our tests on 54 crystals with direct gaps over 1.2 eV, it missed the refractive index measured below the gap by 3% on average, while Abbe numbers were about a quarter too high, and absorption near the edge was often only half the measured."}, "notes": ["The onsets share the error of HSE06's gap. In our tests on nine compounds of Cu with an early transition metal, HSE06 was usually too wide, by 0.3 eV on average, and in two such oxides of Ag it was within 0.25.", "The remaining notes are on the crystal's structure and ground state.", "r²SCAN+rVV10 puts Cu's and Ag's filled d levels too high, so such a compound's gap is typically 0.6 to 1.1 eV too narrow, and can close."], "caution": "Some of these results are doubtful; see the notes after them.", "values": {"refractive_index_at_long_wavelengths": 2.57, "electronic_permittivity": 6.59, "refractive_index_at_589_nm": 2.93, "refractive_index_at_589_nm_by_polarisation": {"at 16° from a": 2.61, "along b": 3.03, "at 37° from c": 3.11}, "birefringence_at_long_wavelengths": 0.305, "birefringence_at_589_nm": 0.5, "abbe_number": null, "onset_of_direct_absorption_at_1_per_μm_eV": 2.05, "onset_above_band_gap_eV": 0.97, "onset_of_direct_absorption_at_10_per_μm_eV": 2.68, "direct_absorption_at_589_nm_per_μm": 1.4, "efficiency_of_an_ideal_solar_cell_0.5_μm_thick_by_direct_absorption_percent": 15.3}, "structure": {"cell": {"a": 8.431, "b": 3.875, "c": 9.784, "beta": 110.69}, "sites": [["Rb", "2e", 0.235, 0.25, 0.2583], ["Ag", "2e", 0.0718, 0.25, 0.6066], ["Zr", "2e", 0.6836, 0.25, 0.1522], ["Se", "2e", 0.7297, 0.25, 0.4353], ["S", "2e", 0.1223, 0.25, 0.8734], ["S", "2e", 0.5347, 0.25, 0.8693]], "relaxed_in": "r²SCAN+rVV10", "starting_structure": "a calculated one from the Open Quantum Materials Database"}, "ground_state": {"method": "r²SCAN+rVV10", "program": "dft", "energy_above_hull_meV_per_atom": 0, "magnetic_order": "none"}, "notes_on_the_results": {"notes": ["Every transition is moved up by 0.50 eV, which makes the least direct gap 1.18 eV, as in HSE06. The band gap in HSE06 is 1.09 eV, and without phonons nothing is absorbed between the two.", "The transition across r²SCAN+rVV10's least direct gap, at Γ, is forbidden or nearly so: its Kane energy 2|p|²/m is under 0.01 eV. The first transition at that point whose mean Kane energy is 1 eV or more lies 1.71 eV higher.", "Direct absorption that is under 1 per μm, but can still matter in a thick piece, begins at the least direct gap of 1.18 eV.", "Some polarisation reaches 1 per μm at 1.96 eV, and at 2.41 eV all of them do, a spread of 0.46 eV. The first polarisation lies along b and the last at 19° from a, 90° apart.", "Up to 8 eV, the mean ε₂, smoothed by 0.1 eV, has peaks of 8.4 at 3.7 eV, 7.7 at 5.6 eV and 7.2 at 6.7 eV.", "Light of 589 nm lies above the direct gap, so the index there is the real part of a complex one, which we haven't tested and which can change fast with the wavelength. The mean index rises by 0.3368 from 656 to 486 nm, for an Abbe number of 5.7, which doesn't count, since the crystal absorbs at or near those wavelengths.", "Sunlight (AM1.5G) offers 44.4 mA/cm² above the band gap of 1.09 eV, of which a film 500 nm thick on a mirror, with no reflection at its front, absorbs 21.4 by direct transitions. With only the radiative loss of a perfect absorber with that gap, a film's efficiency would be 15.3%."]}, "run_times": {"this_property": ["HSE06 single point with band energies (12 atoms, 70 k-points, bands at 3 k-points): 44 s on 16 vCPUs (Intel Xeon).", "HSE06 single point (12 atoms, 70 k-points): 33 s on 16 vCPUs (AMD EPYC).", "r²SCAN+rVV10 single point with independent-particle optics (12 atoms, 120 k-points, 60-point k-mesh for the optics, 133 bands, k·p interpolation between the k-points): 31 s on 16 vCPUs (AMD EPYC).", "r²SCAN+rVV10 single point with independent-particle optics (12 atoms, 120 k-points, 1 k-point for the optics, 29 empty bands): 12 s on 16 vCPUs (AMD EPYC).", "Together these used 32 vCPU-minutes."]}}